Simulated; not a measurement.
{"defect": "interstitial Na", "place": "2.9 Å into the amorphous SiO₂ from interface 2, Si₃N₄ under SiO₂", "stack": "SiO₂ on Si₃N₄", "series": ["interstitial Na in a stack of SiO₂ on Si₃N₄, by its depth at interface 2, Si₃N₄ under SiO₂"], "model": "The clean cell has 264 atoms and is 11.3 × 11.3 Å in the plane. It repeats 14 Å of amorphous Si₃N₄ and 12 Å of amorphous SiO₂, with no vacuum. The two glasses are one small, fully bonded network, of about 2.8 g/cm³ in the nitride and 2.3 in the oxide. 7% of the nitride's atoms are H, which its band edges and permittivity leave out. The cell is one of 48 networks that were annealed by switching bonds under a model of springs, with 11 H atoms on chosen sorts of site. The learned potential PET-MAD relaxed the lowest, and r²SCAN chose among eight for a low energy, a clean gap and a usual density. The cell was aged until 47 anneals and pushes with PET-MAD proposed nothing that r²SCAN put 0.01 eV lower. r²SCAN then relaxed its atoms and its period. A real interface has many local structures, and this is only one.", "method": "Plane-wave PAW DFT in our DFT code, with waves that fade out about a cutoff of 510 eV and end at 561, the one k-point (¼, ¼, ¼) and 0.01 eV of Gaussian smearing. The meta-GGA r²SCAN and the screened hybrid HSE06 each relaxed all the atoms, at a fixed lattice. The learned potential PET-MAD, which knows no charge, relaxed 76 starts near this site and proposed 32 forms. Rough neutral single points, and then the relaxed states' orbitals, suggested which charges could be stable with the Fermi level between about -1.6 and 5.1 eV on HSE06's scale below. No charge past ±4 was tried, nor past ±2 in a cell that differs from the clean one only by an O atom or an added H. r²SCAN relaxed the likeliest forms, and some that were built by rule, with the charge +1 or 0. In each charge that it held, it also relaxed any new form among the lowest two that another learned potential found from those forms and 32 or more distortions. That search had two rounds, whose starts and forms are counted together, repeats included. The second had more and other distortions, and handed up to twice as many forms to r²SCAN. HSE06 relaxed the lowest of them and further starts, with the charge +1 or 0. Each charge's lowest state was then solved again, in every functional, with a free spin and a search for lower electronic states. A charge counts only if it stays at the defect. Its periodic images are removed by this study's own solution of Komsa and Pasquarello's model, with a Gaussian charge and a fitted dipole between layers of calculated permittivity, lined up at the far atoms. As a check, HSE06 relaxed each state again in a cell of twice the area, without that search. A layer's band edges are calculated apart, in the same functional on a k-mesh, and lined up by the potential at its inner atoms. They are the bulk material's, and lack a thin layer's confinement, though a monolayer's are those of the lone sheet. A crystal's have r²SCAN's shift from spin–orbit coupling, which nothing else has, and a glass's lie in the tails of its bands. No energy has vibrations or temperature.", "known_errors": "Against 10 measured levels of dangling bonds at Si and SiC under SiO₂, HSE06 was 0.58 eV off on average (28% of the gap). That failed our check, as it did no better between like cases than predicting no change. On Si its +1/0 levels were on average 0.31 eV too low (28%), and its 0/−1 levels 0.13 eV too high (12%). On SiC those of a C adatom over a second-layer C, which may not be the measured centre, were 2.01 eV too high (62%). Against 46 measured levels of main-group defects in bulk crystals, placed in the middle of such stacks' channels, HSE06 gave a value for 43, and was 0.13 eV off on average (7% of the gap). That missed our marks, but beat predicting no change between like cases. Against 24 measured levels of transition metals placed likewise, HSE06 was 0.18 eV off on average (13% of the gap). That passed our check. Against 9 measured levels in insulators, which are less surely assigned, HSE06 gave a value for 7, and was 0.54 eV off on average (8% of the insulator's calculated gap), mostly too low. That missed our marks, but beat predicting no change between like cases. Against 36 measured valence offsets at insulators, HSE06 was 0.73 eV off on average (36% of their size), mostly too low. That missed our marks, but beat predicting no change between like cases. HSE06's isotropic hyperfine couplings were a median of 22% from 9 measured ones. That missed our marks, but beat predicting no change between like cases. This stack's HSE06 barrier for holes from amorphous Si₃N₄ into amorphous SiO₂, as a mean over its interfaces, is 0.28 eV (11%) under one laboratory's measurement. At the nitride's K centre (a dangling bond on Si with three N behind it), HSE06 had the neutral's spin on that Si, as measured, at 6 of 6 sites, and the measured negative U at 2 of 6 sites (with no value at 1). The mean of its two levels was 1.22 eV too low (27% of the gap). This is no independent check. A 4×4 k-mesh moved r²SCAN's formation energies of seven defects by up to 0.03 eV (about 1%) in a stack on Si that is 12 Å wide, and a Si vacancy's by 0.18 eV (about 5%) in one of 11 Å. The search for forms had one round unless the method says two, and it can miss a lower one, above all in a glass. After one round, a harder search put some charge over 0.1 eV lower in r²SCAN in 18 of 70 random defects, by 0.55 eV on average (19% of those formation energies) and up to 1.3. After two, a third round did so in 8 of 50 others, by 0.47 eV on average (23% of those formation energies) and up to 1.0. A state with fewer than two unpaired electrons had our DFT code's light search for lower electronic states, and its standard one lowered none of 180 such states. In 139 defects, VASP's r²SCAN levels on the same structures differed by 0.02 eV on average (0.8% of the first layer's HSE06 gap).", "notes": ["None of the other charges that were tried gave HSE06 a deep level in that range. This cell can't show a shallow level.", "The defect may have further levels in its own layer's wider gap, since a charge whose orbital lies in the bands of amorphous Si₃N₄ can't be kept on it here."], "conventions": "Edges, levels and orbitals count from each functional's own valence edge of amorphous Si₃N₄, where that layer comes nearest to the defect. A formation energy has the Fermi level there, and exchanges atoms with bcc Na. A solid element has its r²SCAN structure, a dense k-mesh, and no spin unless it's Cr, Mn, Fe, Co or Ni. A hybrid's energy for a metal is a doubtful zero, as the program often warned there of an unstable state, and its search lowered Co and Ni by 0.1 to 0.3 eV an atom. Atoms keep their numbers in the clean stack. The near atoms' places count from the defect's centre, with z across the layers. Each is at its periodic image nearest that, so a bond may cross the cell's edge. An IAO charge is an atom's charge in our DFT code's intrinsic atomic orbitals.", "band_edges_eV": {"HSE06": {"amorphous Si₃N₄": {"valence": 0.0, "conduction": 4.44}, "amorphous SiO₂": {"valence": -2.35, "conduction": 5.13}}, "HISS": {"amorphous Si₃N₄": {"valence": 0.0, "conduction": 5.27}, "amorphous SiO₂": {"valence": -2.56, "conduction": 5.98}}, "TASK": {"amorphous Si₃N₄": {"valence": 0.0, "conduction": 4.51}, "amorphous SiO₂": {"valence": -2.3, "conduction": 6.2}}, "r²SCAN": {"amorphous Si₃N₄": {"valence": 0.0, "conduction": 3.55}, "amorphous SiO₂": {"valence": -2.12, "conduction": 4.24}}}, "lowest held charges as the Fermi level rises through the gap of amorphous Si₃N₄": {"HSE06": ["+1"], "HISS": ["+1"], "TASK": ["+1"], "r²SCAN": ["+1"]}, "charge_states": [{"charge": "+1", "formation_energy_eV": {"HSE06": -3.51, "HISS": -4.08, "r²SCAN": -3.09}, "in_HSE06": {"net_spin_moment_mu_B": 0, "atoms": [{"atom": "Na265", "bonds_angstrom": {"O206": 2.372, "O216": 2.543, "O218": 2.56, "O240": 2.63, "O228": 2.651, "O237": 2.728}, "iao_charge": 0.84}], "new_bonds_angstrom": {"O206–Na265": 2.37, "O216–Na265": 2.54, "O218–Na265": 2.56, "O228–Na265": 2.65, "O237–Na265": 2.73, "O240–Na265": 2.63}, "largest_move_of_a_host_atom_angstrom": {"within 5 Å": 0.09, "beyond": 0.04}, "included_correction_for_periodic_images_eV": 0.2, "near_atoms_angstrom": {"Na265": [0.0, 0.0, 0.0], "O206": [0.02, 1.86, -1.47], "O216": [-2.41, -0.34, 0.74], "O218": [0.13, -2.25, -1.21], "O240": [2.04, -0.42, -1.61], "O228": [1.98, 1.25, 1.24], "O237": [-0.42, 2.52, 0.95], "O215": [-1.18, -2.47, 1.12], "Si189": [0.27, 3.12, -0.39], "Si116": [1.52, -1.92, -2.07], "Si130": [-2.23, -1.5, 1.91], "O231": [2.19, -2.22, 1.2], "Si187": [-0.5, -3.32, -0.08], "N29": [0.19, 1.04, 3.27], "Si149": [-0.6, 2.41, 2.57], "Si179": [1.82, 1.13, 2.86], "Si145": [-0.57, 2.0, -3.01]}}, "change of HSE06's formation energy in a cell of twice the area, eV": -0.01, "higher_forms_without_the_electronic_search": {"r²SCAN": [{"eV_higher": 0.48, "net_spin_moment_mu_B": 0, "new_bonds_angstrom": {"O218–Na265": 2.41, "O232–Na265": 2.65, "O259–Na265": 2.34}}]}}], "charges_tried_and_not_held": {"HSE06": {"0": "the charge or a change of bonds went elsewhere in the stack"}, "r²SCAN": {"0": "the charge or a change of bonds went elsewhere in the stack"}}, "agreement_of_the_functionals": {"formation_energies_of_one_sign": "1 of 1"}, "run_times": ["r²SCAN relaxation in our DFT code (264 atoms): 37 s on 16 vCPUs (AMD EPYC).", "search of the defect's forms with the learned potential PET-MAD, 2 runs (265 atoms): 271 to 455 s each on 16 vCPUs (AMD EPYC, Intel Xeon).", "r²SCAN single point with a search for lower states in our DFT code (264 atoms): 89 s on 16 vCPUs (AMD EPYC).", "r²SCAN rough single points on the proposed forms in our DFT code, 8 runs (265 atoms): 124 to 141 s each on 16 vCPUs (AMD EPYC 9755, Intel Xeon 6975P-C).", "r²SCAN relaxation in our DFT code, 11 runs (265 atoms): 10 to 25 s each on one H100.", "relaxations with a learned potential, and not DFT, 2 runs (265 atoms): 9 to 17 s each on one shared H100.", "r²SCAN single point with a search for lower states in our DFT code (265 atoms): 17 s on one H100.", "HSE06 relaxation in our DFT code (264 atoms): 22 s on one H200.", "HSE06 single point with a search for lower states in our DFT code (264 atoms): 29 s on one H200.", "HSE06 relaxation in our DFT code, 3 runs (265 to 529 atoms): 14 to 40 s each on one H100.", "HSE06 single point with a search for lower states in our DFT code (265 atoms): 32 s on one H100.", "HISS single point with a search for lower states in our DFT code (265 atoms): 54 s on one H100.", "HISS single point with a search for lower states in our DFT code (264 atoms): 62 s on one H200.", "TASK single point with a search for lower states in our DFT code (265 atoms): 14 s on one H100.", "TASK single point with a search for lower states in our DFT code (264 atoms): 92 s on 16 vCPUs (AMD EPYC).", "HSE06 relaxation in our DFT code (528 atoms): 490 s on 60 vCPUs (Intel Xeon)."]}